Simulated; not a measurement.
{"formula": "Fe3Ge4", "space_group": "C2/m", "property": "surface energy and work function", "of": {"face": "(2 0 -1)", "termination": "Ge, with Ge at 1.16 Å and Fe at 1.75 Å beneath it as cut"}, "method": {"name": "r²SCAN on a slab", "program": "dft", "known_error": "In our r²SCAN tests on four faces of Fe and Ni, work functions were 0.25 to 1.0 eV too low, and Fe's mean surface energy matched measurement; other magnets' are untested."}, "notes": ["The slab was started in the crystal's magnetic order, and no other was tried at the face.", "The surface stress is rough: in our test on one face of a metal, it went from 0.8 to 1.9 N/m with the mesh and the thickness.", "The moments are sizes, for each element's outermost atoms, however deep those lie. Each is within a sphere whose radius is about 0.4 of its atom's shortest bond, so a change in that bond at the face changes the value by that alone.", "The cut parts a slightly buckled plane of atoms, and a face that ends in the whole plane can have very different values.", "The cut breaks 16.1 Fe–Ge (2.40 to 2.48 Å) and 12.1 Ge–Ge (2.50 to 2.74 Å) bonds per nm², for the two new faces together.", "The slab is bare and stoichiometric. A learned potential (PET-OMat) chose its cut and starting positions, from which r²SCAN relaxed it. A reconstruction may have been missed, and no other thickness was tried.", "The remaining notes are on the crystal's structure and ground state.", "r²SCAN puts the magnetic metals Cr, Fe and Co too low in energy beside many of their compounds, so one that has been made can seem unstable, most of all where that element is among its competing phases.", "r²SCAN can give a metal moments that are too large, or that the real one lacks, and can choose the wrong order."], "caution": "Some of these results are doubtful; see the notes after them.", "structure": {"cell": {"a": 11.506, "b": 3.838, "c": 4.908, "beta": 105.96}, "sites": [["Fe", "2a", 0, 0, 0], ["Fe", "4i", 0.2091, 0, 0.3562], ["Ge", "4i", 0.1786, 0, 0.8362], ["Ge", "4i", 0.4388, 0, 0.675]], "relaxed_in": "r²SCAN", "starting_structure": "a guess, made by putting other elements into a known structure and scaling its cell", "slab": {"atoms": 28, "thickness_A": 16.8, "surface_cell": {"a": 3.84, "b": 6.73, "gamma": 106.6}}}, "values": {"surface_energy_J_per_m2": 1.14, "work_function_eV": 4.58, "tensile_surface_stress_averaged_over_directions_N_per_m": 2.0, "outer_atoms_move_out_from_slab_middle_A": {"Ge": -0.41}, "moment_within_spheres_of_topmost_atoms_μB": {"Fe": 2.61}, "their_moment_within_spheres_in_the_crystal_μB": {"Fe": 2.45}}, "ground_state": {"method": "r²SCAN", "program": "dft", "energy_above_hull_meV_per_atom": 89, "magnetic_order": "antiferromagnetic"}, "notes_on_the_results": {"notes": ["Relaxing moves Ge atoms by up to 1.6 Å, so the values are of a face that has rearranged, and may no longer end as it was cut."]}, "run_times": {"this_property": ["The learned potential PET-OMat, first guess at the structure, which DFT may not use (14 atoms): 7 s on 4 vCPUs (AMD EPYC).", "The learned potential PET-OMat, screening and relaxations of candidate slabs, 3 runs (at most 96 atoms): from 31 s (1 face) to 5.3 min (17 faces) on 16 vCPUs (AMD EPYC), summing to 7.0 min.", "r²SCAN relaxation in a fixed cell, 3 runs (spin-polarised, cell with vacuum): from 3.8 min (28 atoms, 60 k-points, 6 steps) to 7.2 min (84 atoms, 18 k-points, 6 steps) on 16 vCPUs (Intel Xeon), summing to 15 min.", "r²SCAN single point, 6 runs (spin-polarised): from 90 s (14 atoms, 1,080 k-points) to 7.8 min (84 atoms, 36 k-points, cell with vacuum) on 16 vCPUs (Intel Xeon), summing to 26 min.", "Together these used 13 vCPU-hours.", "These runs were for 3 cuts of its faces together."]}}